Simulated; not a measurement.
{"material": "amorphous Sc₀.₇Zn₀.₃O₁.₃₅ on monolayer WS₂", "family": "amorphous insulators on monolayer channels", "design": {"channel": "WS2", "host": "Sc", "guest": "Zn", "share": 0.3, "nitrogen": 0}, "what": "one periodic stack of amorphous Sc₀.₇Zn₀.₃O₁.₃₅ and monolayer WS₂, with two interfaces", "formula": "Sc38W12Zn16H8O77S24", "method": "A stack is periodic, with one perfect trigonal prismatic sheet of 12 formula units between the two faces of a film of the insulator. The film was melted and quenched alone by the learned potential PET-MAD, with every mass set to 25 u, and four hydrogens on each face, which extra anions balance (two H₂O in an oxide). Restraints kept it within 21 Å, the anions apart, and each hydrogen on an anion near its face. That potential, with D3's dispersion, laid the sheet on the film and set the stack's height. Then r²SCAN+rVV10 relaxed its atoms for up to about eight steps at Γ, and r²SCAN at one other k-point lined up the sheet and the film's middle by the potentials at their atoms. The insulator's edges are medians over 6 cells of the glass alone, which PET-MAD quenched and r²SCAN relaxed. They are from PBE0 with 1/ε∞ of exact exchange, in one snapshot of PET-MAD's zero-point and 300 K vibrations. The sheet is cut from the 2H crystal, as r²SCAN+rVV10 relaxes that. Its edges are the free sheet's in HSE06, each moved as spin–orbit coupling moves r²SCAN's. The code is our DFT code, but for the crystal, the spin–orbit shifts and the glass's ε∞, which are VASP's.", "check_against_measurements": {"summary": "This method failed its check, against 20 barriers for holes by photoemission on MoS₂ and WS₂ of one or more layers. A change of insulator was 1.31 eV off (root mean square), where 0.5 was allowed and predicting no change gives 1.28. The values were 1.0 eV off, and the worst, one each of TiO₂ and ZnO, 2.5 eV. Three changes of channel on silica were 0.95 eV off, against 0.57. Six conduction edges by internal photoemission were from 0.4 eV too low to 1.4 eV too high. These figures are from before hydrogen was tethered to the anions in the melt. The channel's gap, which the barrier for electrons subtracts, is unchecked, as are the density, the permittivity and the bonds.", "properties": {}}, "caveats": ["The barriers rest on the dipoles of the film's faces, which the potential and the assumed amount of hydrogen set, and the standard errors leave that out. The potential feels no long-range field, and nothing keeps a film unpolarised. So a stack's barriers are for the film's middle, between faces whose own can differ by 2 eV. An insulator that is grown on a sheet may meet it quite differently, and its screening of the sheet's gap isn't included.", "A stack has a gap if r²SCAN gives it over 0.3 eV at its one k-point. The others are averaged in, and the mean is unsound if they are the majority.", "By our own rule, a cell is partly crystallised if its cations' strongest Bragg peak is over half a perfect crystal's. Glassy ones have 0.15 to 0.4 of it, and some lie between.", "The hybrid's gaps of these glasses can miss those of real films by about 2 eV either way. Silica's is 9.9 eV against a measured 8.9 (Afanas'ev and Stesmans, 2000).", "The quick quench leaves defects in some films, such as molecules of water, or silicon with under four anions."], "this_stack": {"electron_barrier_ev": 2.213, "hole_barrier_ev": 0.918, "r2scan_gap_at_one_k_point_ev": 2.078}, "mean_of_all_stacks": {"electron_barrier_ev": 2.009, "hole_barrier_ev": 1.124, "percent_with_a_gap": 100.0}, "partly_crystallised": false, "strongest_bragg_peak_of_the_cations": 0.207, "closest_pair_across_without_hydrogen": {"atoms": "S–O", "angstrom": 2.9}, "hydrogens_on_no_anion": 0, "quench_ps": 15.6, "structure_from_learned_potential": {"lattice_angstrom": [[10.97, 0.0, 0.0], [-5.485, 9.5, 0.0], [0.0, 0.0, 25.879]], "sites_fractional": [["W", 0.1807, 0.6593, 0.0631], ["S", 0.8466, 0.3241, 0.0024], ["S", 0.8474, 0.3279, 0.1226], ["W", 0.3472, 0.9924, 0.0632], ["S", 0.0146, 0.6598, 0.0024], ["S", 0.0131, 0.6586, 0.1231], ["W", 0.1815, 0.1594, 0.063], ["S", 0.8465, 0.8264, 0.0034], ["S", 0.8482, 0.8259, 0.1242], ["W", 0.3462, 0.4916, 0.0639], ["S", 0.0131, 0.1581, 0.0035], ["S", 0.0156, 0.1606, 0.1235], ["W", 0.5131, 0.8256, 0.0648], ["S", 0.1811, 0.4925, 0.0029], ["S", 0.1793, 0.4924, 0.1238], ["W", 0.5137, 0.3256, 0.0629], ["S", 0.1807, 0.9924, 0.0027], ["S", 0.1804, 0.9928, 0.1235], ["W", 0.6815, 0.6588, 0.0641], ["S", 0.3471, 0.3268, 0.0027], ["S", 0.3474, 0.3254, 0.1236], ["W", 0.848, 0.9923, 0.0645], ["S", 0.5145, 0.6595, 0.0055], ["S", 0.5139, 0.6585, 0.1246], ["W", 0.6802, 0.1594, 0.0637], ["S", 0.349, 0.826, 0.003], ["S", 0.3458, 0.8261, 0.1241], ["W", 0.847, 0.4929, 0.0623], ["S", 0.5144, 0.1585, 0.0028], ["S", 0.5137, 0.1595, 0.1237], ["W", 0.014, 0.8258, 0.0631], ["S", 0.6798, 0.493, 0.0023], ["S", 0.6808, 0.4913, 0.1234], ["W", 0.0143, 0.3263, 0.0631], ["S", 0.681, 0.9913, 0.0055], ["S", 0.6815, 0.9939, 0.1246], ["O", 0.2612, 0.0302, 0.5708], ["O", 0.1932, 0.8782, 0.4847], ["O", 0.2622, 0.6572, 0.5257], ["Zn", 0.0372, 0.6768, 0.7588], ["O", 0.0926, 0.9818, 0.672], ["Sc", 0.8382, 0.9499, 0.5534], ["Sc", 0.9018, 0.3729, 0.3775], ["O", 0.3752, 0.5055, 0.719], ["Sc", 0.8682, 0.229, 0.6327], ["Sc", 0.5212, 0.193, 0.8151], ["Sc", 0.2249, 0.7449, 0.3431], ["O", 0.5746, 0.4313, 0.4377], ["O", 0.4956, 0.3752, 0.8349], ["O", 0.0608, 0.5064, 0.7569], ["O", 0.5899, 0.2472, 0.5314], ["O", 0.9024, 0.3815, 0.5759], ["Zn", 0.2893, 0.0942, 0.6396], ["O", 0.6641, 0.1492, 0.6206], ["Sc", 0.7436, 0.4304, 0.5584], ["Sc", 0.7821, 0.8428, 0.3633], ["O", 0.4406, 0.893, 0.5827], ["Sc", 0.6437, 0.2924, 0.4497], ["O", 0.4754, 0.8482, 0.7108], ["O", 0.4443, 0.5749, 0.5893], ["Sc", 0.2483, 0.8405, 0.5536], ["O", 0.601, 0.0973, 0.282], ["Sc", 0.0616, 0.2115, 0.8163], ["Zn", 0.4463, 0.4635, 0.5303], ["O", 0.8644, 0.1802, 0.2204], ["O", 0.5086, 0.9304, 0.485], ["O", 0.745, 0.9268, 0.3001], ["O", 0.4254, 0.9654, 0.3603], ["O", 0.1519, 0.8675, 0.3856], ["O", 0.1459, 0.2027, 0.7407], ["Zn", 0.0204, 0.7881, 0.6354], ["O", 0.6547, 0.6351, 0.7869], ["O", 0.5142, 0.6898, 0.8905], ["O", 0.0167, 0.0131, 0.8216], ["O", 0.2723, 0.2701, 0.6232], ["O", 0.0256, 0.5742, 0.3554], ["Zn", 0.0173, 0.5161, 0.6795], ["Sc", 0.2086, 0.0405, 0.3386], ["Sc", 0.6548, 0.6422, 0.6078], ["Zn", 0.3836, 0.1468, 0.5179], ["O", 0.1874, 0.8561, 0.7557], ["Sc", 0.4308, 0.6381, 0.3817], ["Zn", 0.427, 0.5249, 0.8487], ["Zn", 0.9614, 0.6904, 0.3843], ["Zn", 0.5331, 0.174, 0.3356], ["O", 0.8339, 0.3372, 0.691], ["O", 0.8437, 0.7028, 0.3259], ["O", 0.5729, 0.384, 0.7293], ["Zn", 0.1081, 0.1858, 0.6689], ["O", 0.8704, 0.7553, 0.4317], ["O", 0.8439, 0.5475, 0.7811], ["Sc", 0.7417, 0.5833, 0.7172], ["Sc", 0.8582, 0.9064, 0.6716], ["O", 0.1977, 0.8785, 0.2871], ["Zn", 0.804, 0.2097, 0.8694], ["Sc", 0.844, 0.3586, 0.77], ["O", 0.3872, 0.7154, 0.3168], ["O", 0.4296, 0.0779, 0.6759], ["O", 0.7248, 0.3249, 0.8436], ["Zn", 0.2355, 0.5188, 0.7677], ["Sc", 0.1521, 0.2043, 0.5535], ["O", 0.3422, 0.134, 0.7721], ["O", 0.9719, 0.119, 0.6112], ["Sc", 0.2306, 0.5154, 0.4632], ["Sc", 0.5701, 0.9426, 0.6441], ["O", 0.0344, 0.3626, 0.4324], ["Zn", 0.7256, 0.0599, 0.7528], ["Zn", 0.5978, 0.0752, 0.5465], ["Sc", 0.3679, 0.2887, 0.4189], ["O", 0.6166, 0.6373, 0.3776], ["O", 0.6715, 0.8897, 0.7925], ["O", 0.117, 0.3667, 0.5282], ["Sc", 0.6675, 0.6418, 0.4626], ["O", 0.9952, 0.2594, 0.8863], ["O", 0.6816, 0.4686, 0.6323], ["O", 0.3909, 0.2244, 0.3447], ["O", 0.6988, 0.828, 0.4971], ["Sc", 0.5536, 0.912, 0.3206], ["O", 0.4541, 0.9855, 0.8217], ["Sc", 0.1185, 0.9974, 0.7546], ["Sc", 0.9057, 0.3002, 0.4967], ["O", 0.6515, 0.8485, 0.5977], ["Sc", 0.0578, 0.9339, 0.4539], ["Sc", 0.0547, 0.2027, 0.3873], ["O", 0.4332, 0.136, 0.4451], ["O", 0.3206, 0.2843, 0.5039], ["O", 0.1216, 0.4362, 0.6453], ["O", 0.9436, 0.2523, 0.335], ["O", 0.9433, 0.6427, 0.6884], ["O", 0.2574, 0.3838, 0.8164], ["O", 0.2889, 0.6919, 0.4141], ["O", 0.6263, 0.1713, 0.7519], ["Sc", 0.9099, 0.1097, 0.2822], ["O", 0.9002, 0.8461, 0.7418], ["Sc", 0.489, 0.7618, 0.5349], ["O", 0.6049, 0.8576, 0.3894], ["Sc", 0.7039, 0.5139, 0.8357], ["O", 0.0629, 0.0894, 0.3173], ["O", 0.6618, 0.5588, 0.5352], ["Zn", 0.3227, 0.4646, 0.6467], ["Sc", 0.6146, 0.266, 0.6783], ["Sc", 0.3557, 0.9198, 0.4354], ["O", 0.8867, 0.0173, 0.4108], ["O", 0.7574, 0.1955, 0.4337], ["O", 0.8656, 0.8072, 0.6044], ["O", 0.4516, 0.6032, 0.4761], ["Sc", 0.8207, 0.839, 0.811], ["O", 0.7783, 0.0358, 0.6845], ["O", 0.6748, 0.0176, 0.8894], ["Sc", 0.7066, 0.9927, 0.4503], ["O", 0.7026, 0.3499, 0.3651], ["O", 0.6698, 0.7069, 0.6836], ["O", 0.1021, 0.6944, 0.5984], ["O", 0.3985, 0.6751, 0.8025], ["O", 0.8307, 0.4354, 0.4848], ["Sc", 0.5182, 0.854, 0.8445], ["Zn", 0.6631, 0.4983, 0.3618], ["O", 0.2901, 0.4214, 0.4001], ["O", 0.8842, 0.208, 0.7942], ["O", 0.1711, 0.1151, 0.4124], ["Sc", 0.1154, 0.5201, 0.577], ["Sc", 0.5327, 0.7078, 0.7419], ["O", 0.7908, 0.1007, 0.5257], ["Sc", 0.3911, 0.9647, 0.7428], ["Sc", 0.3751, 0.3335, 0.7615], ["O", 0.0232, 0.0274, 0.5149], ["O", 0.815, 0.7058, 0.8726], ["H", 0.6768, 0.1498, 0.2577], ["H", 0.2276, 0.8906, 0.2517], ["H", 0.906, 0.2702, 0.2038], ["H", 0.892, 0.7104, 0.2941], ["H", 0.0201, 0.2549, 0.9216], ["H", 0.5412, 0.6847, 0.9256], ["H", 0.8695, 0.7392, 0.9038], ["H", 0.6918, 0.0039, 0.925]]}, "structure_after_r2scan": {"lattice_angstrom": [[10.97, 0.0, 0.0], [-5.485, 9.5, 0.0], [0.0, 0.0, 25.879]], "sites_fractional": [["W", 0.285, 0.686, 0.0633], ["S", 0.9515, 0.3531, 0.0031], ["S", 0.9515, 0.3543, 0.1236], ["W", 0.452, 0.0196, 0.0633], ["S", 0.1189, 0.6868, 0.0025], ["S", 0.1184, 0.6863, 0.1239], ["W", 0.2852, 0.1863, 0.0631], ["S", 0.9519, 0.853, 0.0029], ["S", 0.9524, 0.853, 0.1243], ["W", 0.4513, 0.519, 0.0635], ["S", 0.1181, 0.186, 0.0026], ["S", 0.1192, 0.1863, 0.1241], ["W", 0.6181, 0.8528, 0.0634], ["S", 0.2847, 0.519, 0.0027], ["S", 0.2848, 0.5194, 0.1241], ["W", 0.6184, 0.3529, 0.0633], ["S", 0.2855, 0.0196, 0.0025], ["S", 0.2854, 0.0198, 0.1239], ["W", 0.7856, 0.6863, 0.0637], ["S", 0.4519, 0.3531, 0.0025], ["S", 0.4515, 0.3524, 0.124], ["W", 0.9523, 0.0197, 0.0638], ["S", 0.6192, 0.6859, 0.0036], ["S", 0.6183, 0.686, 0.1242], ["W", 0.785, 0.1863, 0.0636], ["S", 0.4513, 0.8526, 0.0027], ["S", 0.4515, 0.8528, 0.1241], ["W", 0.9519, 0.5204, 0.063], ["S", 0.6186, 0.1864, 0.0026], ["S", 0.6184, 0.1862, 0.1242], ["W", 0.1188, 0.8531, 0.0633], ["S", 0.7847, 0.5198, 0.0025], ["S", 0.7853, 0.5194, 0.124], ["W", 0.1183, 0.3526, 0.0635], ["S", 0.7862, 0.0196, 0.0034], ["S", 0.7845, 0.019, 0.1241], ["O", 0.2341, 0.0241, 0.5704], ["O", 0.1661, 0.8737, 0.4844], ["O", 0.2326, 0.65, 0.525], ["Zn", 0.008, 0.6691, 0.7589], ["O", 0.0635, 0.9743, 0.6721], ["Sc", 0.8087, 0.9431, 0.5533], ["Sc", 0.8706, 0.3619, 0.3765], ["O", 0.3461, 0.4976, 0.7199], ["Sc", 0.838, 0.2211, 0.6324], ["Sc", 0.4913, 0.1847, 0.8155], ["Sc", 0.1936, 0.7347, 0.3427], ["O", 0.5459, 0.4257, 0.4368], ["O", 0.4661, 0.3672, 0.8356], ["O", 0.0321, 0.4978, 0.7577], ["O", 0.5602, 0.2408, 0.5314], ["O", 0.8731, 0.3744, 0.5761], ["Zn", 0.2598, 0.0866, 0.6392], ["O", 0.6338, 0.1418, 0.6207], ["Sc", 0.7143, 0.4234, 0.5589], ["Sc", 0.7538, 0.8394, 0.3619], ["O", 0.4111, 0.8844, 0.5828], ["Sc", 0.6144, 0.287, 0.4498], ["O", 0.4495, 0.8419, 0.7117], ["O", 0.413, 0.5677, 0.5892], ["Sc", 0.2197, 0.8336, 0.5532], ["O", 0.5727, 0.0973, 0.2817], ["Sc", 0.0329, 0.2025, 0.816], ["Zn", 0.4165, 0.457, 0.5301], ["O", 0.9432, 0.1903, 0.2127], ["O", 0.4778, 0.923, 0.4848], ["O", 0.7134, 0.9207, 0.2981], ["O", 0.3925, 0.9587, 0.3587], ["O", 0.1224, 0.8567, 0.3863], ["O", 0.118, 0.1953, 0.7412], ["Zn", 0.9908, 0.7794, 0.6355], ["O", 0.6233, 0.6263, 0.7872], ["O", 0.4839, 0.6787, 0.8938], ["O", 0.9871, 0.0041, 0.8213], ["O", 0.2429, 0.2634, 0.6232], ["O", 0.9947, 0.5648, 0.3557], ["Zn", 0.9898, 0.5076, 0.68], ["Sc", 0.1784, 0.0283, 0.3396], ["Sc", 0.6238, 0.6348, 0.6078], ["Zn", 0.3535, 0.1401, 0.5169], ["O", 0.1592, 0.848, 0.7573], ["Sc", 0.4028, 0.6336, 0.3816], ["Zn", 0.4018, 0.5183, 0.8489], ["Zn", 0.9327, 0.6817, 0.3861], ["Zn", 0.502, 0.1683, 0.3375], ["O", 0.8041, 0.3287, 0.6915], ["O", 0.8127, 0.6919, 0.3268], ["O", 0.5452, 0.3753, 0.7313], ["Zn", 0.0794, 0.1779, 0.669], ["O", 0.8421, 0.7475, 0.4328], ["O", 0.8146, 0.5388, 0.7806], ["Sc", 0.7131, 0.5741, 0.7159], ["Sc", 0.8282, 0.8984, 0.6716], ["O", 0.1612, 0.8653, 0.2871], ["Zn", 0.7706, 0.1963, 0.8675], ["Sc", 0.8158, 0.3499, 0.77], ["O", 0.3587, 0.7103, 0.3161], ["O", 0.3985, 0.069, 0.6765], ["O", 0.696, 0.3165, 0.8435], ["Zn", 0.2067, 0.5108, 0.7697], ["Sc", 0.1227, 0.1987, 0.5534], ["O", 0.3133, 0.1262, 0.7727], ["O", 0.9421, 0.1118, 0.6111], ["Sc", 0.2006, 0.5083, 0.4627], ["Sc", 0.5404, 0.9341, 0.6441], ["O", 0.0038, 0.3525, 0.4315], ["Zn", 0.6939, 0.0495, 0.7526], ["Zn", 0.5663, 0.0682, 0.5465], ["Sc", 0.3388, 0.2835, 0.4179], ["O", 0.5895, 0.6348, 0.3779], ["O", 0.6427, 0.8817, 0.7941], ["O", 0.0868, 0.3603, 0.5276], ["Sc", 0.6386, 0.6359, 0.4627], ["O", 0.9601, 0.2422, 0.8871], ["O", 0.6525, 0.4627, 0.6338], ["O", 0.3572, 0.2159, 0.3438], ["O", 0.6679, 0.8214, 0.4968], ["Sc", 0.5243, 0.9074, 0.3196], ["O", 0.428, 0.9783, 0.8232], ["Sc", 0.0901, 0.9889, 0.7544], ["Sc", 0.8761, 0.2933, 0.4969], ["O", 0.6222, 0.8403, 0.5978], ["Sc", 0.0292, 0.9273, 0.4545], ["Sc", 0.0223, 0.1922, 0.3881], ["O", 0.4044, 0.1302, 0.444], ["O", 0.2905, 0.278, 0.5034], ["O", 0.092, 0.4281, 0.6453], ["O", 0.9148, 0.2425, 0.3331], ["O", 0.9162, 0.6339, 0.6883], ["O", 0.2283, 0.3761, 0.818], ["O", 0.2601, 0.6863, 0.4135], ["O", 0.5938, 0.1597, 0.7519], ["Sc", 0.8888, 0.0997, 0.2814], ["O", 0.8707, 0.836, 0.7414], ["Sc", 0.4598, 0.7548, 0.5345], ["O", 0.576, 0.8549, 0.3881], ["Sc", 0.6746, 0.5049, 0.8348], ["O", 0.0217, 0.065, 0.3206], ["O", 0.6314, 0.5509, 0.5354], ["Zn", 0.2935, 0.4572, 0.6474], ["Sc", 0.5842, 0.2561, 0.679], ["Sc", 0.326, 0.9122, 0.4346], ["O", 0.8555, 0.0087, 0.4119], ["O", 0.7281, 0.1898, 0.4329], ["O", 0.8353, 0.7989, 0.6046], ["O", 0.4223, 0.5968, 0.4756], ["Sc", 0.7922, 0.8299, 0.8102], ["O", 0.7483, 0.0275, 0.6843], ["O", 0.6424, 0.0091, 0.8943], ["Sc", 0.6765, 0.9864, 0.4501], ["O", 0.6723, 0.3433, 0.3648], ["O", 0.6403, 0.6997, 0.6841], ["O", 0.0728, 0.6873, 0.598], ["O", 0.3702, 0.6674, 0.8044], ["O", 0.8003, 0.4281, 0.4855], ["Sc", 0.4896, 0.8459, 0.8461], ["Zn", 0.6397, 0.497, 0.3619], ["O", 0.2625, 0.417, 0.3999], ["O", 0.852, 0.1957, 0.7947], ["O", 0.1422, 0.1076, 0.4124], ["Sc", 0.087, 0.5131, 0.577], ["Sc", 0.5038, 0.6996, 0.7425], ["O", 0.7603, 0.094, 0.526], ["Sc", 0.3637, 0.9573, 0.7434], ["Sc", 0.3471, 0.3263, 0.7624], ["O", 0.9941, 0.0219, 0.5151], ["O", 0.7843, 0.6976, 0.873], ["H", 0.6464, 0.1624, 0.2593], ["H", 0.1911, 0.8792, 0.2517], ["H", 0.0159, 0.2878, 0.2129], ["H", 0.8635, 0.6998, 0.2955], ["H", 0.0085, 0.296, 0.9171], ["H", 0.5481, 0.6854, 0.9205], ["H", 0.8598, 0.732, 0.8977], ["H", 0.6955, 0.9921, 0.9201]]}, "definitions": "The barrier for holes is the channel's valence edge less the insulator's, and that for electrons is the insulator's conduction edge less the channel's. By our own rule, the glass's valence edge passes over one filled level for every 20 anions, which in oxides usually puts it 0.2 to 0.7 eV under the highest, and with nitrogen can put it further. Its conduction edge passes over up to as many empty levels that are spread over fewer than ten atoms.", "run_times": ["r²SCAN and HSE06 on the channel in our DFT code, 2 runs (3 to 12 atoms): 22 to 28 s each on 16 vCPUs (AMD EPYC, Intel Xeon).", "melt, quench and vibrations of the glass with PET-MAD, 6 runs (115 atoms): 2,001 to 2,467 s each on 4 vCPUs (AMD EPYC).", "r²SCAN relaxation of the glass in our DFT code, 6 runs (115 atoms): 135 to 514 s each on 16 vCPUs (AMD EPYC, Intel Xeon).", "levels of the glass in our DFT code, once with HSE06 and twice with dielectric-dependent PBE0, 6 runs (115 atoms): 299 to 653 s each on 16 vCPUs (AMD EPYC, Intel Xeon).", "melt and quench of the film with PET-MAD, 16 runs (139 atoms): 829 to 2,137 s each on 4 vCPUs (AMD EPYC, Intel Xeon).", "relaxation of the sheet on the film with PET-MAD and D3, 16 runs (175 atoms): 298 to 746 s each on 4 vCPUs (AMD EPYC, Intel Xeon).", "r²SCAN+rVV10 relaxation of the stack in our DFT code, 16 runs (175 atoms): 51 to 235 s each on 16 vCPUs (AMD EPYC, Intel Xeon)."]}